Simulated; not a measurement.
{"material": "Cmcm ScSi(010) on P4/mmm TiAlN₂(001) [rock salt (100)]", "family": "joints between two conductors", "design": {"substrate": "TiAlN2", "film": "ScSi", "fit": 1}, "method": "One abrupt interface between two stoichiometric slabs in vacuum, at 0 K, with the film strained to the substrate. Indices are on the axes of each space group's standard setting. Each crystal was relaxed beforehand in r²SCAN+rVV10 in VASP. The learned potential PET-MAD ranked its faces and endings, and with D3 chose the arrangement, and but for magnetic metals and some other magnets set the film's thinning and inner displacements and each slab's far face, which DFT holds as they are. r²SCAN+rVV10 in our DFT code (PAW, 480 eV, dipole correction) relaxed up to 6 Å on each side of the interface, and the same atoms of each slab alone, for up to three pairs of endings. The values are those of the pair with the highest work of separation less the cost of its two cuts, which is the potential's less what the bare slabs gain in DFT.", "check_against_measurements": {"summary": "The works were compared with published values for 30 pairs. The 6 pairs of solid elements, whose values rest on estimated surface energies, were 0.27 J/m² off (root mean square), but the 24 of a metal on a carbide, nitride or boride, mostly measured as liquid drops and then raised by 28% (the median by which the solid metals' calculated surface energies exceed their liquids' measured surface tensions), were 1.3 J/m² too high on average, and their differences hardly beat predicting none (1.15 against 1.26 J/m²). The work functions of 41 faces, nearly all of elements, were 0.31 eV off, and 0.11 eV too low on average. Works between other compounds, and the distance, are unchecked. About a fifth of the library was added after this comparison: most of its magnets, ordered alloys and semimetals, every crystal of over 24 atoms, and those with Pr, Nd or a noble gas.", "properties": {"work of separation": {"bar": "missed, with an error in a change of 1.18 J/m², against a bar of 0.45 and 1.44 for predicting no change", "least_change_taken_as_resolved": "1.45 J/m²"}, "contact potential": {"bar": "missed, with an error in a change of 0.41 eV, against a bar of 0.30 and 0.82 for predicting no change", "least_change_taken_as_resolved": "0.45 eV"}}}, "warnings": ["Under this face, TiAlN₂'s ordered cell has planes with unlike shares of Al and Ti, where a random alloy's are alike. So its bare levels and the values belong to this ordering and ending, and needn't be the alloy's.", "TiAlN₂ is a small ordered cell, which stands for a crystal whose mixed atoms are usually disordered.", "Nothing tests how far the two crystals would react in time, or whether this interface could be grown. Other faces, endings or oxygen contents can give very different values."], "caution": "Some of these results are doubtful; see the notes after them.", "substrate": {"formula": "TiAlN2", "space_group": "P4/mmm", "lattice_lengths_A": [2.923, 2.923, 4.207], "face": "(001)", "cells_in_the_ending": 1, "outer_planes_before_relaxing": "TiN, AlN at 2.1 Å", "on_the_relaxed_bare_face": "each element's outermost atom lies at a depth of 0.0 Å for N, 0.0 Å for Ti and 2.1 Å for Al", "bare_work_function_eV": 1.66}, "film": {"formula": "ScSi", "space_group": "Cmcm", "lattice_lengths_A": [3.986, 9.885, 3.663], "face": "(010)", "cells_in_the_ending": 1, "outer_planes_before_relaxing": "Sc, Si at 0.6 Å, Si at 2.2 Å, Sc at 2.8 Å", "on_the_relaxed_bare_face": "each element's outermost atom lies at a depth of 0.0 Å for Sc and 0.4 Å for Si", "note": "The lattice lengths are the unstrained crystal's, and the bare levels the strained film's.", "bare_work_function_eV": 2.63}, "fit": "6 cells of ScSi(010) on 10 of TiAlN₂(001), with [102] along [1-10], in 85.5 Å² and 192 atoms; the film is strained by +1.4% and −3.8% in the plane and +0.4% along its normal", "values": {"work_of_separation_J_per_m2": 1.71, "shortest_distance_across_A": 2.03, "contact_potential_eV": 0.98}, "standard_errors": {}, "definitions": {"work_of_separation_J_per_m2": "The energy to part the interface into two relaxed slabs, with the film still strained.", "shortest_distance_across_A": "The shortest distance between an atom of the substrate and one of the film.", "contact_potential_eV": "The film's work function less the substrate's, on the bare faces that join."}, "search": ["the learned potential PET-MAD, with D3's dispersion, relaxed 32 placings of 2 pairs of endings, and has a work of separation of 1.79 J/m² for this one", "TiAlN₂ ends, before relaxing and in one cell of its face, in TiN, AlN at 2.1 Å", "ScSi ends, before relaxing and in one cell of its face, in Sc, Si at 0.6 Å, Si at 2.2 Å, Sc at 2.8 Å", "TiAlN₂'s indices are on its ordered cell's axes, and its (001) is the (100) face of its parent rock salt"], "other_endings": ["in the same DFT with TiAlN₂ ending in AlN, TiN at 2.1 Å, which ranks 0.41 J/m² behind: contact potential +0.04 eV and work of separation 1.30 J/m², with a bare work function of 2.59 eV for TiAlN₂ and Sc–N nearest across (its joined cell's furthest atom, of Al, moved 0.36 Å)"], "bonding": "shortest distance across 2.03 Å (Si–N, the film's atom first); contacts within 1.17 times their covalent radii and 0.7 Å of both atoms' shortest: Si–N 1.2 per nm² at 2.03 Å, Sc–N 4.7 per nm² at 2.35–2.64 Å, Si–Ti 7.0 per nm² at 2.70–3.11 Å, Sc–Ti 14.0 per nm² at 2.76–3.20 Å", "structure": {"cell_A": [[-5.847, 5.847, 0.0], [-8.77, -5.847, 0.0], [0.0, 0.0, 38.4]], "symbols": "Al N Ti N Al N Ti N Al N Ti N Al N Ti N Al N Ti N Al N Ti N Al N Ti N Al N Ti N Al N Ti N Al N Ti N Al N Ti N Al N Ti N Al N Ti N Al N Ti N Al N Ti N Al N Ti N Al N Ti N Al N Ti N Al N Ti N Al N Ti N Al N Ti N Al N Ti N Al N Ti N Al N Ti N Al N Ti N Al N Ti N Al N Ti N Al N Ti N Al N Ti N Al N Ti N Sc Si Si Sc Sc Si Si Sc Sc Si Si Sc Sc Si Si Sc Sc Si Si Sc Sc Si Si Sc Sc Si Si Sc Sc Si Si Sc Sc Si Si Sc Sc Si Si Sc Sc Si Si Sc Sc Si Si Sc Sc Si Si Sc Sc Si Si Sc Sc Si Si Sc Sc Si Si Sc Sc Si Si Sc Sc Si Si Sc", "substrate_atoms": 120, "positions_from_the_learned_potential_A": [[-11.69, 0.0, 6.6], [-10.24, 1.46, 6.51], [-10.23, 1.46, 8.67], [-11.69, -0.0, 8.68], [-11.69, 0.0, 10.76], [-10.23, 1.46, 10.76], [-10.22, 1.44, 12.85], [-11.69, 0.0, 12.81], [-11.65, 0.0, 15.06], [-10.21, 1.43, 14.96], [-10.15, 1.52, 17.3], [-11.71, 0.04, 17.13], [-8.77, -2.92, 6.6], [-7.31, -1.46, 6.51], [-7.31, -1.46, 8.67], [-8.77, -2.92, 8.68], [-8.77, -2.92, 10.76], [-7.31, -1.46, 10.76], [-7.32, -1.46, 12.85], [-8.77, -2.92, 12.84], [-8.8, -2.88, 14.94], [-7.34, -1.46, 14.93], [-7.3, -1.53, 17.04], [-8.82, -2.94, 16.91], [-8.77, 0.0, 6.6], [-7.31, 1.46, 6.51], [-7.31, 1.46, 8.67], [-8.77, -0.0, 8.68], [-8.77, 0.0, 10.76], [-7.31, 1.46, 10.76], [-7.32, 1.44, 12.85], [-8.77, -0.01, 12.81], [-8.8, -0.0, 15.07], [-7.32, 1.43, 14.93], [-7.23, 1.4, 17.16], [-8.75, -0.04, 17.14], [-8.77, 2.93, 6.6], [-7.31, 4.39, 6.51], [-7.31, 4.38, 8.67], [-8.77, 2.92, 8.68], [-8.77, 2.92, 10.76], [-7.31, 4.39, 10.76], [-7.3, 4.37, 12.83], [-8.77, 2.91, 12.83], [-8.74, 2.85, 14.96], [-7.29, 4.37, 14.86], [-7.25, 4.46, 16.89], [-8.67, 2.92, 16.96], [-5.85, -2.92, 6.6], [-4.39, -1.46, 6.51], [-4.39, -1.46, 8.67], [-5.85, -2.92, 8.68], [-5.85, -2.92, 10.76], [-4.39, -1.46, 10.76], [-4.39, -1.48, 12.84], [-5.84, -2.93, 12.84], [-5.81, -2.96, 14.94], [-4.37, -1.5, 14.86], [-4.29, -1.49, 16.89], [-5.8, -2.91, 16.89], [-5.85, 0.0, 6.6], [-4.39, 1.46, 6.51], [-4.39, 1.46, 8.67], [-5.85, -0.0, 8.68], [-5.85, 0.0, 10.76], [-4.39, 1.46, 10.76], [-4.4, 1.47, 12.83], [-5.85, -0.01, 12.83], [-5.9, -0.02, 14.91], [-4.4, 1.46, 14.86], [-4.43, 1.39, 16.9], [-5.82, -0.07, 16.88], [-5.85, 2.93, 6.6], [-4.39, 4.39, 6.51], [-4.39, 4.38, 8.67], [-5.85, 2.92, 8.68], [-5.85, 2.92, 10.76], [-13.16, -1.46, 10.76], [-13.14, -1.45, 12.85], [-5.85, 2.92, 12.83], [-5.84, 2.92, 14.93], [-13.14, -1.43, 14.93], [-4.46, 4.45, 17.14], [-5.84, 2.92, 16.9], [-2.92, 0.0, 6.6], [-1.47, 1.46, 6.51], [-1.46, 1.46, 8.67], [-2.92, -0.0, 8.68], [-2.92, 0.0, 10.76], [-10.23, -4.39, 10.76], [-10.23, -4.36, 12.84], [-2.92, -0.0, 12.81], [-2.92, 0.0, 14.81], [-10.25, -4.35, 14.86], [-1.55, 1.49, 16.88], [-2.92, 0.0, 16.72], [-11.69, -2.92, 6.6], [-10.24, -1.46, 6.51], [-10.23, -1.46, 8.67], [-2.92, 2.92, 8.68], [-2.92, 2.92, 10.76], [-10.23, -1.46, 10.76], [-10.24, -1.44, 12.85], [-11.7, -2.91, 12.83], [-11.71, -2.85, 14.95], [-10.25, -1.43, 14.96], [-10.31, -1.52, 17.31], [-3.01, 2.93, 16.95], [-8.77, -5.84, 6.6], [-7.31, -4.38, 6.51], [-7.31, -4.39, 8.67], [-0.0, -0.0, 8.68], [0.0, 0.0, 10.76], [-7.31, -4.39, 10.76], [-7.29, -4.39, 12.85], [-8.77, -5.84, 12.83], [-14.57, 0.02, 14.9], [-7.28, -4.39, 14.92], [-7.31, -4.33, 17.0], [-8.79, -5.78, 16.85], [-6.83, -0.93, 31.89], [-8.05, 1.5, 31.44], [-6.35, 1.01, 29.83], [-7.57, 3.45, 29.23], [-6.34, 1.01, 27.08], [-8.54, -0.45, 26.5], [-6.83, -0.94, 24.89], [-8.05, 1.5, 24.31], [-6.77, -0.81, 22.15], [-8.1, 1.55, 21.58], [-6.36, 1.17, 19.99], [-7.78, 3.39, 19.42], [-2.45, 1.99, 31.89], [-12.44, -1.42, 31.44], [-10.73, -1.91, 29.83], [-11.95, 0.52, 29.23], [-10.73, -1.91, 27.08], [-4.15, 2.47, 26.5], [-2.45, 1.99, 24.89], [-12.43, -1.42, 24.31], [-2.35, 2.0, 22.17], [-12.4, -1.48, 21.58], [-10.57, -1.95, 20.03], [-11.92, 0.33, 19.44], [-10.24, 0.04, 31.89], [-5.61, -3.37, 31.44], [-9.76, 1.99, 29.83], [-5.13, -1.42, 29.23], [-9.75, 1.98, 27.08], [-11.95, 0.52, 26.5], [-10.24, 0.04, 24.89], [-5.61, -3.37, 24.31], [-10.25, 0.03, 22.18], [-5.75, -3.36, 21.57], [-9.92, 2.01, 20.03], [-5.24, -1.24, 19.48], [-5.86, 2.96, 31.89], [-1.23, -0.45, 31.44], [-5.37, 4.91, 29.83], [-9.51, -4.35, 29.23], [-5.37, 4.91, 27.08], [-7.56, 3.45, 26.5], [-5.86, 2.96, 24.89], [-1.23, -0.45, 24.31], [-5.86, 2.96, 22.16], [-1.38, -0.49, 21.44], [-5.36, 4.75, 19.97], [-9.38, -4.48, 19.48], [-7.81, -4.83, 31.89], [-9.03, -2.4, 31.44], [-7.32, -2.88, 29.83], [-8.54, -0.45, 29.23], [-7.32, -2.89, 27.08], [-9.51, -4.35, 26.5], [-7.81, -4.84, 24.89], [-9.02, -2.4, 24.31], [-7.87, -4.96, 22.14], [-8.88, -2.41, 21.57], [-7.31, -2.87, 19.83], [-8.56, -0.27, 19.45], [-3.42, -1.91, 31.89], [-4.64, 0.53, 31.44], [-2.94, 0.04, 29.83], [-4.15, 2.47, 29.23], [-2.93, 0.04, 27.08], [-5.13, -1.43, 26.5], [-3.42, -1.91, 24.89], [-4.64, 0.52, 24.31], [-3.51, -1.92, 22.17], [-4.5, 0.57, 21.47], [-2.9, 0.02, 18.75], [-3.93, 2.5, 19.42]], "relaxed_positions_A": [[-11.69, 0.0, 6.6], [-10.24, 1.46, 6.51], [-10.23, 1.46, 8.67], [-11.69, -0.0, 8.68], [-11.69, 0.0, 10.76], [-10.23, 1.46, 10.76], [-10.22, 1.44, 12.86], [-11.69, 0.01, 12.81], [-11.65, 0.0, 15.13], [-10.21, 1.43, 14.99], [-10.16, 1.52, 17.4], [-11.71, 0.04, 17.18], [-8.77, -2.92, 6.6], [-7.31, -1.46, 6.51], [-7.31, -1.46, 8.67], [-8.77, -2.92, 8.68], [-8.77, -2.92, 10.76], [-7.31, -1.46, 10.76], [-7.33, -1.46, 12.87], [-8.77, -2.92, 12.85], [-8.8, -2.87, 14.98], [-7.34, -1.45, 14.96], [-7.31, -1.53, 17.11], [-8.82, -2.94, 16.96], [-8.77, 0.0, 6.6], [-7.31, 1.46, 6.51], [-7.31, 1.46, 8.67], [-8.77, -0.0, 8.68], [-8.77, 0.0, 10.76], [-7.31, 1.46, 10.76], [-7.32, 1.45, 12.86], [-8.77, -0.0, 12.81], [-8.81, 0.0, 15.14], [-7.33, 1.43, 14.97], [-7.22, 1.42, 17.27], [-8.76, -0.03, 17.19], [-8.77, 2.93, 6.6], [-7.31, 4.39, 6.51], [-7.31, 4.38, 8.67], [-8.77, 2.92, 8.68], [-8.77, 2.92, 10.76], [-7.31, 4.39, 10.76], [-7.29, 4.37, 12.85], [-8.77, 2.91, 12.84], [-8.74, 2.84, 15.0], [-7.3, 4.37, 14.9], [-7.24, 4.45, 16.97], [-8.68, 2.93, 17.04], [-5.85, -2.92, 6.6], [-4.39, -1.46, 6.51], [-4.39, -1.46, 8.67], [-5.85, -2.92, 8.68], [-5.85, -2.92, 10.76], [-4.39, -1.46, 10.76], [-4.39, -1.48, 12.85], [-5.85, -2.93, 12.85], [-5.81, -2.97, 14.98], [-4.38, -1.5, 14.89], [-4.29, -1.5, 16.94], [-5.8, -2.91, 16.95], [-5.85, 0.0, 6.6], [-4.39, 1.46, 6.51], [-4.39, 1.46, 8.67], [-5.85, -0.0, 8.68], [-5.85, 0.0, 10.76], [-4.39, 1.46, 10.76], [-4.4, 1.47, 12.85], [-5.85, -0.01, 12.84], [-5.91, -0.02, 14.96], [-4.4, 1.48, 14.9], [-4.44, 1.4, 16.97], [-5.82, -0.08, 16.95], [-5.85, 2.93, 6.6], [-4.39, 4.39, 6.51], [-4.39, 4.38, 8.67], [-5.85, 2.92, 8.68], [-5.85, 2.92, 10.76], [-13.16, -1.46, 10.76], [-13.14, -1.45, 12.86], [-5.85, 2.92, 12.84], [-5.85, 2.92, 14.96], [-13.13, -1.43, 14.97], [-4.46, 4.43, 17.25], [-5.84, 2.92, 16.92], [-2.92, 0.0, 6.6], [-1.47, 1.46, 6.51], [-1.46, 1.46, 8.67], [-2.92, -0.0, 8.68], [-2.92, 0.0, 10.76], [-10.23, -4.39, 10.76], [-10.23, -4.36, 12.85], [-2.92, 0.0, 12.82], [-2.92, 0.0, 14.84], [-10.24, -4.34, 14.89], [-1.55, 1.5, 16.94], [-2.92, 0.0, 16.76], [-11.69, -2.92, 6.6], [-10.24, -1.46, 6.51], [-10.23, -1.46, 8.67], [-2.92, 2.92, 8.68], [-2.92, 2.92, 10.76], [-10.23, -1.46, 10.76], [-10.24, -1.44, 12.86], [-11.69, -2.91, 12.84], [-11.72, -2.84, 15.0], [-10.25, -1.43, 15.0], [-10.31, -1.51, 17.41], [-3.02, 2.93, 17.03], [-8.77, -5.84, 6.6], [-7.31, -4.38, 6.51], [-7.31, -4.39, 8.67], [-0.0, -0.0, 8.68], [0.0, 0.0, 10.76], [-7.31, -4.39, 10.76], [-7.29, -4.39, 12.87], [-8.77, -5.84, 12.84], [-14.56, 0.02, 14.95], [-7.28, -4.39, 14.96], [-7.31, -4.32, 17.09], [-8.8, -5.77, 16.93], [-6.83, -0.95, 31.97], [-8.05, 1.49, 31.52], [-6.35, 1.0, 29.91], [-7.57, 3.44, 29.31], [-6.34, 1.0, 27.16], [-8.54, -0.46, 26.58], [-6.83, -0.95, 24.97], [-8.05, 1.49, 24.39], [-6.78, -0.83, 22.21], [-8.1, 1.54, 21.64], [-6.35, 1.18, 20.01], [-7.83, 3.39, 19.48], [-2.45, 1.98, 31.97], [-12.44, -1.43, 31.52], [-10.73, -1.92, 29.91], [-11.95, 0.51, 29.31], [-10.73, -1.93, 27.16], [-4.15, 2.46, 26.58], [-2.45, 1.97, 24.97], [-12.43, -1.44, 24.39], [-2.34, 1.97, 22.21], [-12.39, -1.5, 21.64], [-10.56, -1.96, 20.06], [-11.94, 0.32, 19.5], [-10.25, 0.03, 31.97], [-5.62, -3.38, 31.52], [-9.76, 1.97, 29.91], [-5.13, -1.44, 29.31], [-9.76, 1.97, 27.16], [-11.95, 0.51, 26.58], [-10.24, 0.02, 24.97], [-5.61, -3.39, 24.39], [-10.24, 0.02, 22.23], [-5.75, -3.38, 21.63], [-9.93, 2.0, 20.06], [-5.26, -1.24, 19.51], [-5.86, 2.95, 31.97], [-1.23, -0.46, 31.52], [-5.38, 4.9, 29.91], [-9.52, -4.36, 29.31], [-5.37, 4.9, 27.16], [-7.56, 3.43, 26.58], [-5.86, 2.95, 24.97], [-1.23, -0.46, 24.39], [-5.86, 2.95, 22.2], [-1.34, -0.52, 21.53], [-5.37, 4.72, 20.0], [-9.37, -4.53, 19.53], [-7.81, -4.84, 31.97], [-9.03, -2.41, 31.52], [-7.32, -2.9, 29.91], [-8.54, -0.46, 29.31], [-7.32, -2.9, 27.16], [-9.51, -4.36, 26.58], [-7.81, -4.85, 24.97], [-9.02, -2.41, 24.39], [-7.85, -4.97, 22.21], [-8.89, -2.41, 21.63], [-7.31, -2.9, 19.86], [-8.54, -0.29, 19.51], [-3.42, -1.92, 31.97], [-4.64, 0.51, 31.52], [-2.94, 0.03, 29.91], [-4.16, 2.46, 29.31], [-2.93, 0.02, 27.16], [-5.13, -1.44, 26.58], [-3.42, -1.93, 24.97], [-4.64, 0.51, 24.39], [-3.53, -1.92, 22.21], [-4.53, 0.57, 21.54], [-2.92, 0.01, 18.79], [-3.88, 2.49, 19.48]], "largest_force_eV_per_A": 0.026}, "notes_on_the_results": {"warnings": ["The joined cell has rearranged, moving an atom of Si in ScSi by 1.2 Å, and another search could end elsewhere."]}, "run_times": ["structure search with the learned potential PET-MAD and D3 (192 atoms): 333 s on 16 vCPUs (AMD EPYC).", "r²SCAN+rVV10 relaxation of a slab in our DFT code, 5 runs (72 to 192 atoms): 62 to 495 s each on 16 vCPUs (Intel Xeon).", "r²SCAN+rVV10 single point of a slab in our DFT code, 5 runs (72 to 192 atoms): 55 to 800 s each on 16 vCPUs (Intel Xeon)."]}